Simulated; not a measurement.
{"material": "ScAg on GaN(10-10)", "family": "contacts to nitride semiconductors", "design": {"semiconductor": "GaN", "face": "(10-10)", "contact": "ScAg"}, "name": "ScAg on GaN(10-10)", "semiconductor": "GaN", "semiconductor_face": "(10-10)", "contact": "ScAg", "contact_structure": "relaxed from COD 1509537", "contact_space_group": "Pm-3m", "spin": "none, so any magnetic order is left out", "terminating_element": null, "segregated_element": null, "method": "Periodic cells of alternating semiconductor and contact, each with two interfaces and its own orientation of the contact, which takes the strain. The learned potential PET-MAD chose each cell's endings and arrangement. Our DFT code then relaxed all but the semiconductor's middle in r²SCAN (PAW, 480 eV). A barrier joins r²SCAN's Fermi level to the bulk's HSE06 band edges through the electrostatic potential in that middle, with spin–orbit coupling in the valence edge. It and the interface energy are means of the cell's two interfaces. The interface energy is against the bulk semiconductor and the strained contact, whose strain energy is the learned potential's, at the chemical potentials given, which are in the middle of any range that is left free, and against the pure element for any added atoms. That with no reservoir has each cell at the potentials that favour it least, of those that the two crystals allow. A relaxation has settled once its forces are under 0.12 eV/Å and the next step promises under 0.03 eV, or once they are under 0.35 eV/Å and two steps have gained under 0.03 eV.", "check_against_measurements": {"summary": "This method failed its comparison with measurements on such contacts. Against published electron barriers of 13 contacts on GaN and AlN, it was 1.16 eV off (root mean square), though studies of n-type and p-type layers differ by more than that among themselves. Within one study, the difference between two contacts was 1.00 eV off, which is worse than the 0.42 eV of predicting none. AlGaN₂, BN, most compounds and interface energies are unchecked. That comparison came before the search was made to favour stoichiometric faces, and a rerun of most of its cases was still worse than predicting none. The calculated gaps of GaN and AlN are 3.15 and 5.61 eV, against a measured 3.43 (Liu et al., MRS Proceedings) and 6.02 (Physical Review B 82, 075208, 2010). So these values are this method's, and aren't known to be a real contact's.", "properties": {}}, "notes": ["every interface is clean and at 0 K; the search lets the outer 3 to 4 Å of each crystal mix, which for a reactive metal can take up most or all of the contact, as that may be only 11 Å thick", "the search is short and can miss the lowest arrangement, and the barriers have no image lowering or band bending", "the k-mesh is shifted to leave out the zone's centre, so states at a band's very edge aren't sampled; a negative barrier means that the Fermi level lies in the band, and its size is rough", "VASP supplied the band edges' small steps from the k-mesh to the true extrema, and the spin–orbit shift", "in choosing the cells, any more or less N than a stoichiometric face has was priced at whichever end of the semiconductor's range of chemical potentials favours it least"], "caution": "Some of these results are doubtful; see the notes after them.", "electron_barrier_eV": 0.46, "hole_barrier_eV": 2.69, "hse06_band_gap_eV": 3.15, "interface_energy_J_per_m2": -1.47, "interface_energy_with_no_reservoir_J_per_m2": -0.96, "values_are": "means over the cells", "cells_without_a_result": 0, "barrier_standard_error_eV": 0.53, "barrier_standard_error_is": "from the difference between a cell's two interfaces", "chemical_potentials_against_the_elements_eV": {"Ga": -0.65, "N": -0.65, "Sc": -0.29, "Ag": -0.29}, "cells": [{"contact_face": "(100)", "contact_strains_percent": [1.4, -6.6], "area_angstrom2": 66.2, "formula": "Ag24Ga65N68Sc32", "electron_barrier_eV": 0.46, "hole_barrier_eV": 2.69, "interface_energy_J_per_m2": -1.47, "rough_electron_barriers_at_the_semiconductors_upper_and_lower_faces_from_the_field_in_its_middle_eV": [1.0, -0.07], "k_mesh": [4, 4, 1], "largest_force_eV_per_angstrom": 0.067, "relaxation_settled": true, "thickest_mixed_layer_angstrom": 2.5, "contact_atoms": 56, "contact_atoms_over_3.6_angstrom_from_the_semiconductors": 29, "structure_from_the_learned_potential": {"lattice_angstrom": [[6.377, 0.0, 0.0], [0.0, 10.388, 0.0], [-3.172, -3.29, 39.744]], "species": ["Ag", "Ag", "Ag", "Ag", "Ag", "Ag", "Ga", "Sc", "Sc", "Sc", "Sc", "Sc", "Sc", "N", "N", "N", "N", "Sc", "Sc", "N", "Ga", "N", "Ga", "Ga", "N", "Ga", "N", "N", "Ga", "N", "N", "N", "Ga", "Ga", "Ga", "N", "N", "N", "N", "Ga", "Ga", "Ga", "Ga", "Ga", "N", "Ga", "N", "Ga", "N", "Ga", "N", "Ga", "N", "Ga", "N", "Ga", "N", "Ga", "N", "Ga", "N", "Ga", "N", "Ga", "N", "Ga", "N", "Ga", "N", "Ga", "N", "Ga", "N", "Ga", "N", "Ga", "N", "Ga", "N", "Ga", "N", "Ga", "N", "Ga", "N", "Ga", "N", "Ga", "N", "Ga", "N", "Ga", "N", "Ga", "N", "Ga", "N", "Ga", "N", "Ga", "N", "Ga", "N", "Ga", "N", "Ga", "N", "Ga", "Ga", "Ga", "Ga", "N", "N", "N", "N", "N", "N", "Ga", "Ga", "N", "N", "Ga", "Ga", "Ga", "Ga", "Ga", "N", "N", "Ga", "N", "N", "N", "Ga", "N", "Ga", "Ga", "N", "N", "Ga", "Sc", "Ga", "N", "N", "N", "Ga", "Sc", "N", "Sc", "Sc", "Sc", "Sc", "Ga", "Ga", "Ag", "Ag", "Ag", "Ag", "Ag", "Ag", "Sc", "Sc", "Sc", "Sc", "Sc", "Sc", "Ag", "Ag", "Ag", "Ag", "Ag", "Ag", "Sc", "Sc", "Sc", "Sc", "Sc", "Sc", "Ag", "Ag", "Ag", "Ag", "Ag", "Ag", "Sc", "Sc", "Sc", "Sc", "Sc", "Sc"], "cartesian_positions_angstrom": [[1.772, 1.786, -14.017], [4.672, 9.042, -14.069], [4.647, 1.788, -14.017], [1.754, 9.042, -14.066], [1.594, 5.522, -13.24], [4.848, 5.518, -13.232], [0.017, 0.27, -12.766], [3.203, 3.225, -12.009], [3.22, 7.697, -11.985], [0.029, 7.918, -11.976], [0.014, 3.021, -11.973], [4.831, 0.067, -10.402], [1.554, 10.447, -10.396], [4.786, 3.132, -10.366], [4.77, 8.248, -10.369], [1.587, 3.137, -10.365], [1.599, 8.244, -10.364], [1.585, 5.315, -10.243], [4.791, 5.308, -10.238], [3.191, 0.63, -9.264], [3.186, 2.557, -9.212], [0.001, 0.616, -9.184], [-0.001, 2.555, -9.185], [3.184, 7.799, -9.16], [3.186, 5.868, -9.142], [6.37, 7.795, -9.157], [6.374, 5.872, -9.126], [3.188, 3.227, -7.416], [3.19, 10.408, -7.382], [0.0, 3.233, -7.401], [3.188, 8.449, -7.383], [-0.001, 8.442, -7.376], [6.377, 10.398, -7.336], [3.188, 5.188, -7.315], [6.377, 5.193, -7.305], [1.602, 0.637, -6.448], [4.776, 0.637, -6.447], [1.596, 5.828, -6.419], [4.779, 5.829, -6.419], [4.78, 2.586, -6.44], [1.597, 2.586, -6.44], [1.596, 7.784, -6.425], [4.78, 7.785, -6.425], [4.78, 0.005, -4.586], [4.782, 8.435, -4.618], [4.782, 5.192, -4.571], [4.782, 3.236, -4.626], [1.597, 0.005, -4.586], [1.594, 8.435, -4.618], [1.595, 5.192, -4.571], [1.594, 3.236, -4.626], [3.188, 7.792, -3.682], [3.188, 5.836, -3.682], [3.188, 2.599, -3.682], [3.188, 0.642, -3.682], [6.377, 7.792, -3.682], [6.377, 5.836, -3.682], [6.377, 2.599, -3.682], [6.377, 0.642, -3.682], [6.377, 0.002, -1.841], [6.377, 8.433, -1.841], [6.377, 5.196, -1.841], [6.377, 3.239, -1.841], [3.188, 0.002, -1.841], [3.188, 8.433, -1.841], [3.188, 5.196, -1.841], [3.188, 3.239, -1.841], [4.783, 7.792, -0.92], [4.783, 5.836, -0.92], [4.783, 2.599, -0.92], [4.783, 0.642, -0.92], [1.594, 7.792, -0.92], [1.594, 5.836, -0.92], [1.594, 2.599, -0.92], [1.594, 0.642, -0.92], [1.594, 0.002, 0.92], [1.594, 8.433, 0.92], [1.594, 5.196, 0.92], [1.594, 3.239, 0.92], [4.783, 0.002, 0.92], [4.783, 8.433, 0.92], [4.783, 5.196, 0.92], [4.783, 3.239, 0.92], [6.377, 7.792, 1.841], [6.377, 5.836, 1.841], [6.377, 2.599, 1.841], [6.377, 0.642, 1.841], [3.188, 7.792, 1.841], [3.188, 5.836, 1.841], [3.188, 2.599, 1.841], [3.188, 0.642, 1.841], [3.188, 0.002, 3.682], [3.188, 8.433, 3.682], [3.188, 5.196, 3.682], [3.188, 3.239, 3.682], [6.377, 0.002, 3.682], [6.377, 8.433, 3.682], [6.377, 5.196, 3.682], [6.377, 3.239, 3.682], [1.595, 7.797, 4.594], [1.595, 5.839, 4.593], [1.595, 2.601, 4.605], [1.594, 0.643, 4.614], [4.783, 7.798, 4.59], [4.782, 5.842, 4.579], [4.783, 2.598, 4.595], [4.782, 0.642, 4.606], [4.781, 5.194, 6.394], [1.598, 5.195, 6.418], [4.784, 10.394, 6.439], [1.596, 10.395, 6.451], [4.782, 8.441, 6.434], [1.596, 8.439, 6.441], [4.781, 3.239, 6.442], [1.593, 3.236, 6.461], [6.365, 5.843, 7.302], [3.203, 5.838, 7.319], [6.374, 7.802, 7.338], [3.194, 7.798, 7.34], [3.197, 0.645, 7.384], [6.37, 0.642, 7.384], [6.364, 2.596, 7.368], [3.198, 2.6, 7.37], [6.354, 5.178, 9.101], [3.204, 5.179, 9.131], [3.206, 10.418, 9.212], [6.368, 8.463, 9.193], [3.201, 8.462, 9.195], [6.369, 10.418, 9.219], [6.348, 3.226, 9.225], [3.2, 3.226, 9.232], [1.588, 5.875, 9.914], [1.595, 7.807, 10.041], [4.787, 5.844, 10.056], [4.788, 7.79, 10.102], [1.586, 2.623, 10.128], [1.599, 0.659, 10.158], [4.788, 0.651, 10.224], [4.77, 2.681, 10.313], [1.458, 5.454, 11.869], [4.96, 5.173, 11.909], [1.555, 3.321, 11.961], [4.778, 8.322, 11.969], [1.58, 8.121, 12.008], [4.779, 10.318, 12.042], [1.668, 10.298, 12.062], [3.244, 5.521, 12.888], [6.324, 2.966, 13.086], [3.245, 7.612, 13.175], [3.176, 3.418, 13.212], [6.325, 7.918, 13.246], [3.435, 0.465, 14.156], [6.277, 0.321, 14.205], [4.952, 5.476, 14.967], [1.597, 5.535, 15.081], [1.625, 2.141, 15.414], [1.723, 8.986, 15.453], [4.833, 2.266, 15.524], [4.732, 8.893, 15.558], [0.079, 3.992, 17.015], [0.029, 0.342, 17.159], [0.062, 7.158, 16.958], [3.224, 3.944, 17.052], [3.236, 0.388, 17.183], [3.227, 7.111, 17.053], [1.619, 5.595, 18.984], [1.606, 2.188, 18.747], [1.642, 8.904, 18.724], [4.85, 5.582, 18.974], [4.863, 2.226, 18.718], [4.821, 8.88, 18.719], [0.045, 3.764, 20.658], [0.04, 0.39, 20.58], [0.045, 7.378, 20.623], [3.233, 3.77, 20.596], [3.242, 0.386, 20.536], [3.235, 7.366, 20.684], [1.678, 5.396, 22.393], [1.686, 2.071, 22.446], [1.677, 9.341, 22.504], [4.784, 5.396, 22.39], [4.777, 2.076, 22.459], [4.787, 9.343, 22.515], [0.045, 3.758, 24.289], [0.045, 0.566, 24.38], [0.044, 7.34, 23.751], [3.232, 3.798, 24.363], [3.232, 0.501, 24.483], [3.232, 7.343, 23.946]]}, "structure_relaxed_in_r2scan": {"lattice_angstrom": [[6.377, 0.0, 0.0], [0.0, 10.388, 0.0], [-3.161, -3.324, 39.665]], "species": ["Ag", "Ag", "Ag", "Ag", "Ag", "Ag", "Ga", "Sc", "Sc", "Sc", "Sc", "Sc", "Sc", "N", "N", "N", "N", "Sc", "Sc", "N", "Ga", "N", "Ga", "Ga", "N", "Ga", "N", "N", "Ga", "N", "N", "N", "Ga", "Ga", "Ga", "N", "N", "N", "N", "Ga", "Ga", "Ga", "Ga", "Ga", "N", "Ga", "N", "Ga", "N", "Ga", "N", "Ga", "N", "Ga", "N", "Ga", "N", "Ga", "N", "Ga", "N", "Ga", "N", "Ga", "N", "Ga", "N", "Ga", "N", "Ga", "N", "Ga", "N", "Ga", "N", "Ga", "N", "Ga", "N", "Ga", "N", "Ga", "N", "Ga", "N", "Ga", "N", "Ga", "N", "Ga", "N", "Ga", "N", "Ga", "N", "Ga", "N", "Ga", "N", "Ga", "N", "Ga", "N", "Ga", "N", "Ga", "N", "Ga", "Ga", "Ga", "Ga", "N", "N", "N", "N", "N", "N", "Ga", "Ga", "N", "N", "Ga", "Ga", "Ga", "Ga", "Ga", "N", "N", "Ga", "N", "N", "N", "Ga", "N", "Ga", "Ga", "N", "N", "Ga", "Sc", "Ga", "N", "N", "N", "Ga", "Sc", "N", "Sc", "Sc", "Sc", "Sc", "Ga", "Ga", "Ag", "Ag", "Ag", "Ag", "Ag", "Ag", "Sc", "Sc", "Sc", "Sc", "Sc", "Sc", "Ag", "Ag", "Ag", "Ag", "Ag", "Ag", "Sc", "Sc", "Sc", "Sc", "Sc", "Sc", "Ag", "Ag", "Ag", "Ag", "Ag", "Ag", "Sc", "Sc", "Sc", "Sc", "Sc", "Sc"], "cartesian_positions_angstrom": [[1.776, 1.846, -13.981], [4.646, 9.116, -14.011], [4.634, 1.846, -13.985], [1.782, 9.133, -13.989], [1.522, 5.544, -13.248], [4.908, 5.536, -13.21], [0.012, 0.302, -12.75], [3.204, 3.366, -11.983], [3.218, 7.63, -11.999], [0.021, 7.928, -11.995], [0.015, 3.041, -11.954], [4.825, 0.071, -10.466], [1.558, 10.447, -10.458], [4.786, 3.152, -10.333], [4.773, 8.223, -10.336], [1.594, 3.164, -10.334], [1.601, 8.209, -10.337], [1.593, 5.379, -10.252], [4.786, 5.363, -10.236], [3.19, 0.624, -9.268], [3.187, 2.561, -9.233], [0.002, 0.607, -9.197], [0.002, 2.557, -9.204], [3.188, 7.792, -9.168], [3.186, 5.86, -9.082], [6.373, 7.793, -9.166], [6.378, 5.869, -9.085], [3.189, 3.224, -7.4], [3.189, 10.413, -7.417], [0.001, 3.231, -7.388], [3.188, 8.454, -7.37], [-0.0, 8.446, -7.362], [6.377, 10.401, -7.372], [3.188, 5.186, -7.312], [6.378, 5.194, -7.311], [1.602, 0.64, -6.449], [4.776, 0.64, -6.449], [1.595, 5.834, -6.4], [4.781, 5.833, -6.4], [4.78, 2.586, -6.452], [1.597, 2.586, -6.452], [1.596, 7.789, -6.438], [4.78, 7.789, -6.438], [4.78, 0.005, -4.605], [4.782, 8.435, -4.607], [4.782, 5.192, -4.579], [4.782, 3.235, -4.615], [1.597, 0.005, -4.605], [1.594, 8.435, -4.607], [1.594, 5.192, -4.579], [1.595, 3.235, -4.614], [3.188, 7.792, -3.682], [3.188, 5.836, -3.682], [3.188, 2.599, -3.682], [3.188, 0.642, -3.682], [6.377, 7.792, -3.682], [6.377, 5.836, -3.682], [6.377, 2.599, -3.682], [6.377, 0.642, -3.682], [6.377, 0.002, -1.841], [6.377, 8.433, -1.841], [6.377, 5.196, -1.841], [6.377, 3.239, -1.841], [3.188, 0.002, -1.841], [3.188, 8.433, -1.841], [3.188, 5.196, -1.841], [3.188, 3.239, -1.841], [4.783, 7.792, -0.92], [4.783, 5.836, -0.92], [4.783, 2.599, -0.92], [4.783, 0.642, -0.92], [1.594, 7.792, -0.92], [1.594, 5.836, -0.92], [1.594, 2.599, -0.92], [1.594, 0.642, -0.92], [1.594, 0.002, 0.92], [1.594, 8.433, 0.92], [1.594, 5.196, 0.92], [1.594, 3.239, 0.92], [4.783, 0.002, 0.92], [4.783, 8.433, 0.92], [4.783, 5.196, 0.92], [4.783, 3.239, 0.92], [6.377, 7.792, 1.841], [6.377, 5.836, 1.841], [6.377, 2.599, 1.841], [6.377, 0.642, 1.841], [3.188, 7.792, 1.841], [3.188, 5.836, 1.841], [3.188, 2.599, 1.841], [3.188, 0.642, 1.841], [3.188, 0.002, 3.682], [3.188, 8.433, 3.682], [3.188, 5.196, 3.682], [3.188, 3.239, 3.682], [6.377, 0.002, 3.682], [6.377, 8.433, 3.682], [6.377, 5.196, 3.682], [6.377, 3.239, 3.682], [1.594, 7.793, 4.605], [1.595, 5.837, 4.583], [1.594, 2.598, 4.616], [1.594, 0.641, 4.604], [4.782, 7.793, 4.601], [4.782, 5.839, 4.572], [4.782, 2.595, 4.607], [4.783, 0.64, 4.598], [4.781, 5.191, 6.406], [1.597, 5.192, 6.426], [4.784, 10.389, 6.448], [1.596, 10.392, 6.457], [4.782, 8.436, 6.431], [1.596, 8.435, 6.438], [4.781, 3.235, 6.439], [1.594, 3.233, 6.456], [6.367, 5.838, 7.297], [3.2, 5.834, 7.309], [6.374, 7.795, 7.355], [3.193, 7.791, 7.358], [3.196, 0.644, 7.37], [6.374, 0.64, 7.371], [6.365, 2.593, 7.386], [3.199, 2.597, 7.39], [6.356, 5.171, 9.121], [3.204, 5.171, 9.148], [3.206, 10.414, 9.222], [6.37, 8.458, 9.187], [3.198, 8.458, 9.19], [6.371, 10.413, 9.228], [6.351, 3.219, 9.223], [3.204, 3.22, 9.232], [1.591, 5.862, 9.915], [1.594, 7.789, 10.052], [4.783, 5.849, 10.029], [4.786, 7.787, 10.115], [1.588, 2.616, 10.151], [1.6, 0.644, 10.153], [4.789, 0.63, 10.199], [4.773, 2.646, 10.331], [1.468, 5.48, 11.905], [4.992, 5.223, 11.899], [1.56, 3.347, 11.952], [4.784, 8.29, 11.973], [1.58, 8.083, 12.003], [4.781, 10.303, 12.062], [1.679, 10.234, 12.068], [3.295, 5.516, 12.84], [6.341, 2.997, 13.107], [3.256, 7.603, 13.217], [3.148, 3.449, 13.241], [6.325, 7.927, 13.276], [3.425, 0.491, 14.166], [6.292, 0.368, 14.187], [4.937, 5.392, 14.975], [1.55, 5.561, 15.07], [1.634, 2.144, 15.424], [1.707, 9.06, 15.431], [4.817, 2.294, 15.508], [4.741, 8.955, 15.544], [0.078, 3.974, 17.01], [0.02, 0.376, 17.162], [0.046, 7.193, 16.906], [3.222, 3.939, 17.069], [3.232, 0.415, 17.208], [3.22, 7.15, 16.968], [1.619, 5.66, 18.901], [1.602, 2.201, 18.777], [1.632, 8.889, 18.654], [4.846, 5.638, 18.884], [4.855, 2.239, 18.724], [4.813, 8.876, 18.67], [0.04, 3.823, 20.6], [0.031, 0.39, 20.508], [0.03, 7.396, 20.592], [3.227, 3.823, 20.569], [3.229, 0.398, 20.515], [3.228, 7.377, 20.682], [1.671, 5.403, 22.401], [1.671, 2.099, 22.387], [1.665, 9.368, 22.486], [4.788, 5.404, 22.383], [4.79, 2.1, 22.402], [4.796, 9.376, 22.497], [0.047, 3.789, 24.252], [0.047, 0.588, 24.328], [0.044, 7.371, 23.718], [3.233, 3.824, 24.294], [3.227, 0.525, 24.398], [3.236, 7.371, 23.902]]}}], "notes_on_the_results": {"notes": ["at electron barriers under 0.29 eV the Fermi level is inside r²SCAN's own conduction band, whose electrons may hold the barrier up", "in its cell the two crystals have mixed, so the interface isn't abrupt: the barrier there is that of the mixed layer found, and not of the contact's own crystal and face, and the interface energy includes the heat of that reaction, as far as this thin cell and short search let it go", "the search could add or remove atoms at the chemical potentials given, as if from a reservoir, and the interface energy includes what that gained; had the two crystals been their only source, with pure elements left over, the same cells would give −0.96 J/m², or less if those elements reacted in turn"]}, "run_times": ["structure search with the learned potential PET-MAD (189 atoms): 737 s on 16 vCPUs (Intel Xeon).", "r²SCAN relaxation in our DFT code (189 atoms): 561 s on 16 vCPUs (Intel Xeon).", "r²SCAN single point in our DFT code (189 atoms): 364 s on 60 vCPUs (AMD EPYC)."]}